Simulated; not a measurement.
{"formula": "Ag2BeSiSe4", "space_group": "I-4", "property": "Seebeck coefficient against doping and temperature", "of": {"carriers": "electrons"}, "method": {"name": "Boltzmann equation at a constant relaxation time, on HSE06's bands with spin–orbit coupling, as our own script fitted them to its levels and r²SCAN's", "program": "The DFT code and BoltzTraP2 26.3.1", "known_error": "In our only tests with gaps over 1 eV in r²SCAN, on three oxides and TiCoSb, whose gaps reach 2.2 eV, it fell short of all 14 measured coefficients, typically by a third."}, "notes": ["BoltzTraP2 interpolated the bands from 326 k-points that symmetry leaves distinct, and misses further points near the edges by about 2 meV.", "Each mass is that of one parabolic band with as many electrons and the same conductivity or Seebeck coefficient.", "The values without an axis are for grains of all orientations side by side.", "While one sign of carrier conducts, the coefficient depends on how the relaxation time changes with energy, and not on its length. The second set of values has scattering in proportion to the density of states, which in doped crystals missed measurements by more, nearly always falling short, and sometimes had the wrong sign.", "Doping only moves the Fermi level in the static crystal's bands, which is crude at 10²¹ per cm³. Phonon drag and polarons are left out, and whether the crystal can be so doped or so heated isn't calculated.", "The remaining notes are on the crystal's structure and ground state.", "r²SCAN puts Cu's and Ag's filled d levels too high, so such a compound's gap is typically 0.6 to 1.1 eV too narrow, and can close."], "caution": "Some of these results are doubtful; see the notes after them.", "values": {"net_doping_per_cm3": [1e+18, 1e+19, 1e+20, 1e+21], "seebeck_coefficient_microvolt_per_K": {"300 K": [-272, -106, -28, null], "600 K": [-363, -178, -61, null], "900 K": [-422, -233, -101, null]}, "seebeck_coefficient_with_scattering_by_density_of_states_microvolt_per_K": {"300 K": [-222, -69, -6, null], "600 K": [-308, -128, -11, null], "900 K": [-359, -170, -22, null]}, "seebeck_coefficient_by_axis_microvolt_per_K": {"a": {"300 K": [-272, -106, -28, null], "600 K": [-363, -179, -61, null], "900 K": [-423, -234, -104, null]}, "c": {"300 K": [-271, -105, -28, null], "600 K": [-362, -178, -59, null], "900 K": [-421, -231, -95, null]}}, "conductivity_over_relaxation_time_1e18_per_ohm_m_s": {"300 K": [0.15, 1.4, 11, null], "600 K": [0.14, 1.4, 11, null], "900 K": [0.13, 1.3, 9.8, null]}, "conductivity_over_relaxation_time_by_axis_1e18_per_ohm_m_s": {"a": {"300 K": [0.15, 1.4, 11, null], "600 K": [0.14, 1.4, 11, null], "900 K": [0.13, 1.3, 10, null]}, "c": {"300 K": [0.15, 1.4, 11, null], "600 K": [0.14, 1.4, 10, null], "900 K": [0.13, 1.2, 9.5, null]}}, "fermi_level_above_the_conduction_band_bottom_eV": {"300 K": [-0.01, 0.09, 0.37, null], "600 K": [-0.09, 0.06, 0.35, null], "900 K": [-0.19, 0.01, 0.32, null]}, "conductivity_mass_in_electron_masses": {"300 K": [0.18, 0.2, 0.26, null], "600 K": [0.2, 0.21, 0.27, null], "900 K": [0.22, 0.22, 0.29, null]}, "seebeck_mass_in_electron_masses": {"300 K": [0.17, 0.18, 0.2, null], "600 K": [0.18, 0.18, 0.22, null], "900 K": [0.19, 0.2, 0.26, null]}, "highest_power_factor_over_relaxation_time_1e10_W_per_m_K2_s": {"300 K": 1.7, "600 K": 6.3, "900 K": 16}, "doping_at_that_power_factor_per_cm3": {"300 K": 7e+18, "600 K": 2e+20, "900 K": 3e+20}, "seebeck_coefficient_at_that_power_factor_microvolt_per_K": {"300 K": -131, "600 K": -60, "900 K": -92}, "with_a_coefficient_of_at_least_100_microvolt_per_K": {"highest_power_factor_over_relaxation_time_1e10_W_per_m_K2_s": {"600 K": 4.6, "900 K": 10}, "doping_at_that_power_factor_per_cm3": {"600 K": 2e+19, "900 K": 1e+20}, "seebeck_coefficient_at_that_power_factor_microvolt_per_K": {"600 K": -132, "900 K": -101}}, "gap_of_these_bands_eV": 2.38}, "structure": {"cell": {"a": 5.907, "c": 10.243}, "sites": [["Ag", "2a", 0, 0, 0], ["Ag", "2c", 0, 0.5, 0.25], ["Be", "2b", 0, 0, 0.5], ["Si", "2d", 0, 0.5, 0.75], ["Se", "8g", 0.1946, 0.2484, 0.6219]], "relaxed_in": "r²SCAN", "starting_structure": "a calculated one from the Alexandria database"}, "ground_state": {"method": "r²SCAN", "program": "dft", "energy_above_hull_meV_per_atom": 17, "magnetic_order": "none"}, "notes_on_the_results": {"notes": ["The bands are r²SCAN's, corrected by a fit to HSE06's own levels at 36 k-points. Near the edges the fit misses a point that is left out of it by about 2 meV, on average.", "The bands have a gap of 2.38 eV, against a gap of 1.85 eV in r²SCAN with spin–orbit coupling.", "Within 0.3 eV of their bottom, the conduction bands have minima at Γ (one valley).", "A null Seebeck coefficient at one doping is where the Fermi level would lie over 0.5 eV beyond the gap, which wasn't calculated.", "The highest power factor is sought among the dopings of 10¹⁷ to 10²¹ per cm³ that give the coefficient the carriers' own sign, and leave the Fermi level within 0.5 eV of the gap. At 600 and 900 K it is still rising at one of those limits. At 600 and 900 K its coefficient is under 100 μV/K in size, so the carriers' own conduction of heat would leave a poor thermoelectric."]}, "run_times": {"this_property": ["r²SCAN+SOC single point with band energies, 5 runs (8 atoms, 4×4×4 k-mesh): from 15 s (bands at 39 k-points) to 38 s (bands at 138 k-points) on 16 vCPUs (AMD EPYC), summing to 1.9 min.", "r²SCAN+SOC single point with band energies, 2 runs (8 atoms, 4×4×4 k-mesh): 14 s (bands at 3 k-points) and 19 s (bands at 6 k-points) on 4 vCPUs (AMD EPYC).", "Gaussian-process model of a hybrid's correction to the bands, 3 runs: 2 s each on 4 vCPUs (AMD EPYC), summing to 6 s.", "HSE06+SOC single point with band energies, 2 runs (8 atoms, 3×3×3 k-mesh, light settings): 85 s (bands at 12 k-points) and 2.0 min (bands at 18 k-points) on 16 vCPUs (AMD EPYC).", "BoltzTraP2, band interpolation and Boltzmann transport (8 atoms, 12 bands, 326 irreducible k-points): 19 s on 4 vCPUs (AMD EPYC).", "BoltzTraP2, band interpolation and search for valleys (8 atoms, 12 bands, 326 irreducible k-points): 15 s on 4 vCPUs (AMD EPYC).", "Together these used 89 vCPU-minutes."]}}